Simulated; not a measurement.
{"formula": "BaAu2SnS4", "space_group": "C222_1", "property": "electronic permittivity and Born charges", "method": {"name": "HSE06 perturbation theory, with the ions held, on the structure from r²SCAN+rVV10", "program": "dft", "known_error": "In our tests of HSE06 on 19 crystals without moments, the electronic permittivity was typically 2% from the measured one, and at worst 35% too low."}, "notes": ["Those differ slightly, which adds to the error of any difference between the runs, and can by itself fail a check.", "The indices and the reflectance, at normal incidence, hold well below the gap and above the vibrations, and the polarisability is by Clausius and Mossotti's relation. A single permittivity is a mean over directions, and the single index and the reflectance follow from the mean electronic permittivity. The principal indices are listed lowest first, and the birefringence is their spread.", "Tensors have x along a and y in the plane of a and b, and a Born tensor is that of the atom at its site's listed position, with a row for each direction of the field. An element's sites are numbered in the structure's order.", "The structure's stability wasn't tested in HSE06.", "The values leave out spin–orbit coupling."], "caution": "Some of these results are doubtful; see the notes after them.", "values": {"electronic_permittivity": 6.36, "refractive_index": 2.52, "principal_refractive_indices": [2.344, 2.506, 2.701], "birefringence": 0.357, "reflectance_below_the_gap": 0.187, "electronic_polarisability_Å3_per_formula_unit": 30.9, "electronic_permittivity_tensor": [[7.3, 0, 0], [0, 5.49, 0], [0, 0, 6.28]], "born_charges_e": [{"site": "Ba", "mean": 2.92, "tensor": [[2.32, 0, 0.27], [0, 3.29, 0], [-0.1, 0, 3.16]]}, {"site": "Au", "mean": 0.35, "tensor": [[0.68, 0.19, -0.26], [0.13, 0.19, -0.18], [-0.15, -0.13, 0.18]]}, {"site": "Sn", "mean": 3.2, "tensor": [[4.06, 0, 0], [0, 2.64, -0.54], [0, -0.32, 2.9]]}, {"site": "S1", "mean": -1.78, "tensor": [[-2.04, 0.41, 0.11], [0, -1.75, 0.05], [0.16, 0.04, -1.55]]}, {"site": "S2", "mean": -1.63, "tensor": [[-1.83, -0.25, 0.26], [-0.21, -1.4, -0.04], [0.09, 0.14, -1.65]]}]}, "structure": {"cell": {"a": 6.709, "b": 10.991, "c": 10.955}, "sites": [["Ba", "4b", 0, 0.2201, 0.25], ["Au", "8c", 0.003, 0.0932, 0.5971], ["Sn", "4a", 0.499, 0, 0], ["S", "8c", 0.2152, 0.3222, 0.0055], ["S", "8c", 0.2137, 0.4885, 0.3202]], "relaxed_in": "r²SCAN+rVV10", "starting_structure": "a calculated one from the Open Quantum Materials Database"}, "ground_state": {"method": "r²SCAN+rVV10", "program": "dft", "energy_above_hull_meV_per_atom": 0, "magnetic_order": "none"}, "notes_on_the_results": {"notes": ["The field's k-mesh was a little too coarse. So HSE06's response is corrected by two thirds of the change that r²SCAN shows from that mesh to a converged one, since HSE06's electronic permittivity changed by about that share in our tests. Uncorrected, the mean electronic permittivity is 6.21.", "Where the gap without exact exchange is narrow or closed, as it is here, HSE06's electronic permittivity can be far off.", "The remaining notes are on the crystal's structure and ground state.", "At its size, the gap in r²SCAN+rVV10 is typically 20 to 40% too narrow, by our tests, and can be under half the real one."]}, "run_times": {"this_property": ["HSE06 single point (16 atoms, 24 k-points): 41 s on 16 vCPUs (AMD EPYC).", "HSE06 DFPT permittivity and Born charges with their ground state (16 atoms, 24 k-points): 24 min on 32 vCPUs (AMD EPYC).", "r²SCAN DFPT permittivity and Born charges with their ground state (16 atoms, 24 k-points): 1.8 min on 16 vCPUs (AMD EPYC).", "r²SCAN DFPT permittivity and Born charges with their ground state (16 atoms, 75 k-points, further k-points of its own for the field's response): 72 s on 16 vCPUs (AMD EPYC).", "Together these used 14 vCPU-hours."]}}